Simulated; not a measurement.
{"formula": "MnCrGeF6", "space_group": "Cc", "property": "orbital make-up of the electronic states", "method": {"name": "r²SCAN+U (U = 1.7 eV on Mn and 1 eV on Cr), with Löwdin's projections of the states", "program": "our DFT code", "known_error": "In our tests on eleven compounds of Cr to Ni, VASP's U, which acts on other orbitals than our DFT code's, gave the d states 1 to 9 points more of the valence edge, in one made the lowest empty state another band's, and moved the d states' centre up by up to 0.4 eV and the anion's p down by up to 0.6 in the five where those were compared, while another choice of orbitals often changes a share by 10 to 60% of itself."}, "notes": ["Our DFT code projects the states on free atoms' orbitals, made orthogonal by Löwdin's method, and our own script averages over energy, so counts and shares are approximate.", "A shell's centre is the mean energy of the middle 80% of its filled states, over all its element's atoms, and its marks are the means around their 10% and 90% points. Its count includes its share of the bonds, so a formally empty shell has one too.", "What a shell has below the lowest energy that is counted, as in the 2s bands of N, O and F, is left out, so its count can be short.", "Energies are from the valence-band top, and states are counted down to −12 eV, or −17 for Ge 4s. A shell may have gaps between its marks, so its centre is a mean and needn't be a level. Weight in a distant band can pull a mark far out, and the centre too.", "The U lowers the filled states of the shell that it acts on and raises the empty ones, so these figures depend on its size.", "The shares of the highest filled and the lowest empty state are means over any states that are degenerate with them. Those within 0.3 eV can differ, since a flatter band nearby can outweigh that state.", "The rest of the states lies in shells that aren't named, such as most elements' outer s, or in no orbital, as between the atoms. Most metals' empty p shells aren't projected on, so their neighbours' counts and shares take in part of that weight.", "The remaining notes are on the crystal's structure and ground state.", "In our tests on five chlorides and bromides, the gap in r²SCAN with a U was up to 1.5 eV too narrow. We have tested no fluoride, whose gap may be several eV too narrow.", "r²SCAN+U can choose the wrong magnetic order, or give one to a crystal that really has none.", "With a U, an order of the d orbitals can distort a crystal far more than it really does."], "caution": "The crystal's structure or ground state is in some doubt; see the notes after the results.", "structure": {"cell": {"a": 5.389, "b": 11.081, "c": 9.439, "beta": 95.57}, "sites": [["Mn", "4a", 0, 0.1417, 0], ["Cr", "4a", 0.011, 0.1563, 0.4792], ["Ge", "4a", 0.0416, 0.4998, 0.7294], ["F", "4a", 0.161, 0.0078, 0.4167], ["F", "4a", 0.1866, 0.3839, 0.8641], ["F", "4a", 0.2011, 0.3738, 0.3376], ["F", "4a", 0.327, 0.212, 0.5747], ["F", "4a", 0.3377, 0.4864, 0.6323], ["F", "4a", 0.3456, 0.2069, 0.0568]], "relaxed_in": "r²SCAN+U (U = 1.7 eV on Mn and 1 eV on Cr)", "starting_structure": "a calculated one from the Alexandria database"}, "values": {"filled_shells": {"Mn 3d": {"electrons_per_atom": 5.1, "centre_eV": -2.96, "lower_mark_eV": -6.0, "upper_mark_eV": -1.2}, "Cr 3d": {"electrons_per_atom": 4.3, "centre_eV": -0.99, "lower_mark_eV": -5.6, "upper_mark_eV": 0.0}, "Ge 4s": {"electrons_per_atom": 1.7, "centre_eV": -5.09, "lower_mark_eV": -9.5, "upper_mark_eV": -1.9}, "Ge 4p": {"electrons_per_atom": 0.9, "centre_eV": -4.93, "lower_mark_eV": -7.1, "upper_mark_eV": -1.8}, "F 2p": {"electrons_per_atom": 5.7, "centre_eV": -5.37, "lower_mark_eV": -7.1, "upper_mark_eV": -3.8}}, "shares_within_0.3_eV_of_the_valence_band_top_percent": {"Cr 3d": 83, "F 2p": 7, "Ge 4p": 1, "Ge 4s": 1, "the rest": 9}, "shares_within_0.3_eV_of_the_conduction_band_bottom_percent": {"Cr 3d": 64, "Ge 4p": 10, "F 2p": 10, "Mn 3d": 5, "the rest": 12}, "shares_of_the_highest_filled_state_percent": {"Cr 3d": 82, "F 2p": 7, "Ge 4s": 1, "Ge 4p": 1, "the rest": 9}, "shares_of_the_lowest_empty_state_percent": {"Cr 3d": 49, "Ge 4p": 18, "F 2p": 7, "Mn 3d": 5, "the rest": 20}}, "ground_state": {"method": "r²SCAN+U", "program": "our DFT code", "energy_above_hull_meV_per_atom": 163, "magnetic_order": "antiferromagnetic", "kind_of_order_is_decided_in_this_method": false}, "notes_on_the_results": {"notes": ["The remaining notes are on the crystal's structure and ground state.", "The crystal's relaxation moved far from the starting structure.", "The crystal's relaxation began in space group P-31c with 18 atoms in the primitive cell, and didn't keep that symmetry.", "The magnetic order is undecided, since the lowest states are too close to rank with confidence.", "The gap depends on the order: in r²SCAN+U and on the same k-points, another state, with a net moment of 1.0 μB per formula unit, has a gap that is 0.08 eV narrower.", "The electrons with a U may settle in several states, and this is the lowest that a search found in this cell."]}, "run_times": {"this_property": ["Our DFT code, r²SCAN+U single point with density of states (18 atoms, 75 k-points, 864-point k-mesh for the density of states, spin-polarised): 4.3 min on 16 vCPUs (AMD EPYC)."]}}